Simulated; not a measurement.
{"formula": "TeO3", "space_group": "R-3c", "property": "point defect", "of": {"defect": "interstitial Li"}, "method": {"name": "DD-RSH-CAM supercell at one k-point, with the atoms held where r²SCAN left them after a search in PBEsol, and corrected for its size", "program": "VASP 6.6.1, with our DFT code for the band gap and the permittivities, and pydefect 0.10.1 for the correction", "known_error": "This sort of defect wasn't checked systematically, but donors' levels deeper than 0.1 eV were 0.4 eV from measured ones on average, and anion vacancies' 0.2 eV."}, "notes": ["Charges from +1 to −1 were calculated, in a supercell of 64 atoms whose images lie 9.9 Å apart. There, at one mean-value k-point, away from Γ, VASP relaxed five defect structures with PBEsol, and then, with r²SCAN, the best at each charge that the defect held. A relaxation stops, often at its first step in the second functional, once it is predicted to gain under 4 meV more in the first or 8 meV in the second, and that gain is counted. One that runs out of steps may have up to 50 meV left. The size correction (after Kumagai and Oba) uses a static permittivity of 11.6 to 14.7 by axis.", "Only the nearest neighbours are listed, so longer bonds may be left out.", "The remaining notes are on the crystal's structure and ground state.", "The gap in r²SCAN is typically 20 to 30% too narrow, by our tests."], "caution": "Some of these results are doubtful; see the notes after them.", "values": {"host_band_gap_eV": 4.06, "stable_charges": [1, 0], "transition_levels": [{"charges": "+1/0", "above_valence_band_eV": 4.02, "below_conduction_band_eV": 0.04, "kind": "shallow donor"}]}, "structure": {"cell": {"a": 4.945, "c": 13.079}, "sites": [["Te", "6b", 0, 0, 0], ["O", "18e", 0.3644, 0, 0.25]], "relaxed_in": "r²SCAN", "starting_structure": "a measured one from the Crystallography Open Database"}, "ground_state": {"method": "r²SCAN", "program": "our DFT code", "energy_above_hull_meV_per_atom": 0, "magnetic_order": "none"}, "notes_on_the_results": {"notes": ["VASP then ran DD-RSH-CAM on two of the defect's structures and on the perfect cell, with the atoms held. Those are the states that were stable in r²SCAN or might become so, and the hybrid hasn't tested any other charge. The valence-band top is the perfect cell's highest level, moved by r²SCAN's step from its k-point to the true top, and the gap of 4.1 eV is DD-RSH-CAM's by our DFT code. These values leave out spin–orbit coupling, which hardly changes the ground state's gap. DD-RSH-CAM's share of exact exchange falls from 100% at short range to 22% at long range, which is the inverse of the crystal's electronic permittivity, and is half way between at 0.3 Å.", "As the Fermi level rises through the gap, the defect's charge goes from +1 to 0. (+1/0) is shallow: no deeper state of its electron was found, and a hydrogen-like model with a calculated band mass of 0.53 free-electron masses binds it by roughly 0.045 eV. No negative state was found to be stable in the gap.", "Counting from the valence-band top, the study from r²SCAN's energies, in HSE06's gap of 2.9 eV, has (+1/0) shallow, about 0.045 eV from the conduction-band bottom by a hydrogen-like model.", "At a charge of +1, it has 6 O at 1.91 to 2.20 Å.", "In DD-RSH-CAM some of the charge is in a band at a charge of 0, so that state is left out.", "These further numbers aren't settled. A state at a charge of 0 isn't counted, since some of the charge is in a band. If it is counted, then by DD-RSH-CAM's own states, at +1 and 0, (+1/0) lies 0.04 eV inside the conduction band. The energy of so spread an electron depends on the cell. At its one k-point, the perfect crystal's lowest empty level lies 0.59 eV above the conduction-band bottom, and the electron gains up to 0.44 eV by exchange with itself.", "A shallow level's depth isn't the hybrid's own, since the model takes its mass and permittivity from the study in r²SCAN. In our tests on nine oxides of Zn, Cd or main-group metals, DD-RSH-CAM's gap was always wider than the measured one, by 0.7 eV on average. So this gap may be too wide, and levels may lie nearer one edge or both than is given."]}, "run_times": {"this_property": ["Our DFT code, r²SCAN DFPT permittivity and Born charges with their ground state (8 atoms, 196 k-points, 196-point k-mesh for the density and further k-points of its own for the field's response): 12 s on 16 vCPUs (AMD EPYC).", "Our DFT code, RPA@r²SCAN dielectric matrix at one q-point with its ground state (8 atoms, 9 k-points, 829 empty bands, 150 eV screening cutoff): 11 s on 4 vCPUs (AMD EPYC).", "Our DFT code, DD-RSH-CAM single point (8 atoms, 100 k-points): 12 s on 16 vCPUs (AMD EPYC).", "Our DFT code, DD-RSH-CAM's screened stand-in single point with band energies (8 atoms, 100 k-points, bands at 2 k-points): 20 s on 16 vCPUs (AMD EPYC).", "Our DFT code, r²SCAN single point (8 atoms, 100 k-points): 5 s on 4 vCPUs (AMD EPYC).", "Our DFT code, HSE06 single point with band energies (8 atoms, 100 k-points, bands at 2 k-points): 22 s on 16 vCPUs (AMD EPYC).", "Our DFT code, r²SCAN single point with band energies (8 atoms, 6×6×6 k-mesh, bands at 4 k-points): 5 s on 4 vCPUs (AMD EPYC).", "Our DFT code, r²SCAN DFPT Γ-point phonons, permittivity and Born charges with their ground state (8 atoms, 196 k-points, 196-point k-mesh for the density and further k-points of its own for the field's response): 22 s on 16 vCPUs (AMD EPYC).", "pydefect, finite-size charge corrections, 6 runs: 2 to 3 s each on 4 vCPUs (AMD EPYC), summing to 15 s.", "Its runs, timed or not, include those on the perfect crystal, and the semilocal search for the defect's structures."]}}